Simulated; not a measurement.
{"formula": "K2NpBr2Cl4", "space_group": "C2/m", "property": "relaxed structure and formation energy", "method": {"name": "r²SCAN+rVV10", "program": "dft", "known_error": "On compounds of Pa to Cm in our tests, with or without rVV10, it missed over 50 measured formation enthalpies by 0.07 to 0.08 eV per atom and 147 volumes by 2.2% on average."}, "notes": ["A learned potential took the relaxation's first steps, and DFT finished it. No distortion of lower symmetry was looked for, except any that an order of spins or orbitals brings, so the crystal may be unstable against one.", "The values with spin–orbit coupling rest on a further run, with no atom moved and the spins started along c. All the others leave it out. With Pa to Cm we haven't tested the coupling's effect on the formation energy against measurement, and it can differ much between functionals and between programs.", "The hull is built from a list of measured and predicted phases of these elements, in the same method. Most of those were relaxed by a learned potential and then loosely by DFT, which in a few left the potential's cell as it was.", "In our tests the cohesive energies of Th to Cm missed by up to 1 eV per atom.", "The formation energy is relative to bcc K, α-Np, solid Br₂ and Cl₂ molecules.", "Our list of phases has no other structure of this formula, so none was compared.", "A partly filled 5f shell has several states in r²SCAN, and a calculation can end in one that is up to 0.1 eV per atom above the lowest, with another gap and another ranking of the magnetic orders. An order of the 5f electrons can distort a crystal far more here than it really does: in our tests it strained a cubic one by 3.5%.", "The moments on neptunium are the spins alone, without the orbital moment, which opposes the spin and is usually as large or larger. The real moments on neptunium, and their order, may be quite different, or they may vanish.", "Neptunium has no stable isotope, so this crystal is radioactive.", "With spin–orbit coupling a gap in r²SCAN+rVV10 is usually too narrow, so it needn't be nearer the real one than the gap without.", "r²SCAN+rVV10 can choose the wrong magnetic order, or give one to a crystal that really has none."], "caution": "Some of these results are doubtful; see the notes after them.", "structure": {"cell": {"a": 12.799, "b": 7.18, "c": 7.429, "beta": 124.75}, "sites": [["K", "4i", 0.2419, 0, 0.7104], ["Np", "2a", 0, 0, 0], ["Br", "4i", 0.2553, 0, 0.1635], ["Cl", "8j", 0.0475, 0.2514, 0.2895]], "relaxed_in": "r²SCAN+rVV10", "before_relaxation": {"source": "a calculated one from the Alexandria database", "space_group": "I4/mmm", "cell": {"a": 7.442, "c": 11.038}, "sites": [["K", "4d", 0, 0.5, 0.25], ["Np", "2a", 0, 0, 0], ["Br", "4e", 0, 0, 0.2527], ["Cl", "8h", 0.2463, 0.2463, 0]]}}, "values": {"formation_energy_eV_per_atom": -2.141, "energy_above_hull_meV_per_atom": 12, "cohesive_energy_eV_per_atom": 3.8, "band_gap_eV": 1.73, "gap_is_direct": true, "least_direct_gap_eV": 1.73, "density_g_per_cm3": 3.65, "volume_Å3_per_atom": 31.16, "magnetic_order": "ferromagnetic", "kind_of_order_is_decided_in_this_method": false, "net_moment_μB_per_formula_unit": 3.0, "formation_energy_with_spin_orbit_eV_per_atom": -2.138, "band_gap_with_spin_orbit_eV": 1.61, "dimensions_of_bonding": 3, "is_polar": false, "nearest_neighbours_Å": {"Np–Cl": 2.6, "Np–Br": 2.76, "K–Cl": 3.22}, "neighbours": {"K": "4 Cl (2 at 3.22 and 2 at 3.23 Å) and 3 Br (1 at 3.27 and 2 at 3.71 Å) [1 more Br at 4.16 Å]", "Np": "4 Cl at 2.60 Å and 2 Br at 2.76 Å [NpCl₄Br₂ octahedron]", "Br": "1 Np at 2.76 Å and 3 K (1 at 3.27 and 2 at 3.71 Å)", "Cl": "1 Np at 2.60 Å and 2 K at 3.22 and 3.23 Å"}, "lowest_mixture_of_other_formulas": [{"formula": "K2NpCl6", "space_group": "P2_1/c", "share_of_atoms": 0.667, "formation_energy_eV_per_atom": -2.307, "structure_is_from": "Alexandria"}, {"formula": "K2NpBr6", "space_group": "P2_1/c", "share_of_atoms": 0.333, "formation_energy_eV_per_atom": -1.847, "structure_is_from": "Alexandria"}], "energy_above_that_mixture_meV_per_atom": 12}, "notes_on_the_results": {"notes": ["The crystal's relaxation began in space group I4/mmm with 9 atoms in the primitive cell, and didn't keep that symmetry.", "The magnetic order is undecided, since the lowest states are too close to rank with confidence.", "The band gap is direct, at the zone-boundary point k = (0, 0, 0.5). Both edges of the gap belong to the majority spin. r²SCAN puts the filled 5f levels of neptunium too high and the empty ones too low, so the real gap may be much wider than r²SCAN's, as it was by 1.5 to 2 eV in our tests of three dioxides. Here k is in the reciprocal axes of the conventional cell."]}, "run_times": {"relaxation_and_ground_state": ["The learned potential PET-OMat, first guess at the structure, which DFT may not use (9 atoms): 7 s on 4 vCPUs (AMD EPYC).", "r²SCAN+rVV10 single point, 9 runs: from 25 s (9 atoms, 75 k-points, light settings) to 92 s (9 atoms, 144 k-points, spin-polarised) on 4 vCPUs (Intel Xeon), summing to 7.8 min.", "r²SCAN+rVV10 single point, 9 runs (spin-polarised): from 9 s (18 atoms, 32 k-points, light settings) to 75 s (18 atoms, 72 k-points) on 16 vCPUs, summing to 5.5 min.", "r²SCAN+rVV10 relaxation, 3 runs (spin-polarised): from 57 s (9 atoms, 75 k-points, 7 steps) to 5.7 min (18 atoms, 72 k-points, 7 steps) on 16 vCPUs, summing to 11 min.", "r²SCAN+rVV10 single point with band energies, 3 runs (9 atoms, 144 k-points, spin-polarised): from 19 s (bands at 30 k-points) to 66 s (bands at 78 k-points) on 16 vCPUs, summing to 1.8 min.", "r²SCAN+rVV10 single point with band energies (9 atoms, 3×3×3 k-mesh, bands at 15 k-points, spin-polarised): 97 s on 4 vCPUs (Intel Xeon).", "r²SCAN+rVV10+SOC single point with band energies, 2 runs (9 atoms, 3×3×3 k-mesh): 32 s (bands at 15 k-points) and 4.4 min (with a search for the band edges over many further k-points) on 16 vCPUs.", "Together these used 6.8 vCPU-hours."]}}